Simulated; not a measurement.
{"formula": "Ce3Al", "space_group": "P6_3/mmc", "property": "sound speeds, the Debye temperature, and rough estimates of the thermal conductivity", "method": {"name": "Christoffel's equation for sound, starting from the crystal as relaxed in BEEF-vdW", "program": "VASP 6.6.1", "in_general": "The elastic constants, from strained cells in the ground state's own method, give the speeds and the Debye temperature. Cahill's model gives the conductivity of a glass, and Slack's formula a rough one for the crystal, with no scattering calculated and the anharmonicity guessed from Poisson's ratio. In our test on 51 measured crystals, with r²SCAN's elastic constants, Slack's was typically off by a factor of 2.6, either way. The ground state's own program gives the stresses. Our own scripts fit the elastic constants to them, and apply the published formulas."}, "structure": {"cell": {"a": 6.828, "c": 5.398}, "sites": [["Ce", "6h", 0.8211, 0.6422, 0.25], ["Al", "2c", "1/3", "2/3", 0.25]], "relaxed_in": "BEEF-vdW", "starting_structure": "a measured one from the Crystallography Open Database"}, "values": {"longitudinal_sound_speed_of_a_polycrystal_in_km/s": null, "shear_sound_speed_of_a_polycrystal_in_km/s": null, "Debye_mean_of_the_sound_speeds_in_km/s": null, "highest_sound_speed_in_any_direction_in_km/s": null, "lowest_sound_speed_in_any_direction_in_km/s": null, "acoustic_impedance_of_a_polycrystal_in_MRayl": null, "Debye_temperature_from_the_elastic_constants_in_K": null, "least_lattice_thermal_conductivity_at_300_K_by_Cahill's_model_in_W/(m_K)": null, "lattice_thermal_conductivity_at_300_K_by_Slack's_formula_in_W/(m_K)": null}, "notes_on_the_results": {"notes": ["Sound, from the elastic constants by VASP's BEEF-vdW: not settled, since a strained cell's calculation failed."]}, "run_times": {"this_calculation": ["The learned potential PET-OMat, finite-difference Hessian to precondition DFT's relaxation, 3 runs (8 atoms): 11 to 12 s each on 4 vCPUs (AMD EPYC), summing to 35 s.", "VASP, BEEF-vdW relaxation in a fixed cell for the elastic constants, 2 runs (8 atoms, 1,300 k-points, spin-polarised, 3 steps): 17 to 31 min each on 16 vCPUs (AMD EPYC).", "VASP, BEEF-vdW relaxation in a fixed cell for the elastic constants, unfinished (8 atoms, 1,300 k-points, spin-polarised): 6.0 h on 16 vCPUs (Intel Xeon).", "Together these used 109 vCPU-hours."]}}